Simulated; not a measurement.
{"series": "C crossing amorphous Ta–N", "what_changes": "the share of N", "about": "These values are gathered from the members' own records, and the series may have further members that aren't given here. A pair of members is compared in the methods that have both. The methods disagree on it if two put it in opposite orders, each by more than any stated margin, and it's otherwise too close to tell if one is within that margin. Signs are counted likewise. A percentage is null where the mean size is within the margin. Agreement between methods doesn't show that they're right.", "quantities": [{"quantity": "the solution energy at a cell's lowest site, from the element's gas (or diamond, or α-boron), in eV", "methods_and_checks": ["Plane-wave PAW DFT in VASP 6.6.1, as means over periodic cells of 100 to 120 atoms that learned potentials quenched. The learned potential PET-MAD-S 1.6 mapped the guest's sites and hops. r²SCAN chose among them, and relaxed the lowest site and the highest saddle. PBEsol and RPBE are single points on those structures, scaled to their own volumes of the host, and may themselves prefer others. No value includes vibrations, and the search can miss a lower site or chain. Between the cells of one glass, the activation energy of diffusion has a standard deviation of about 15%. The solution energy's is 0.06 eV for H in alloys and 0.2 eV in nitrides and carbides (of a typical 0.4 eV), 0.2 to 0.3 eV for N, O and F (about 10%), 0.3 to 0.4 eV for B, C and Cl (35 to 50%), and 0.2, 0.45 and 0.7 eV for He, S and Ar (about 20%). Br's is 0.7 eV, as large as its typical value. A smaller difference between two hosts may be chance. This sort of case hasn't been checked against measurements. For H in metallic glasses, the same calculation mostly gave barriers that were too high, by 30 to 80%, and too low a D."], "members": [{"member": "amorphous Ta₄N", "note": "Its record lists doubts.", "r²SCAN": -1.69, "PBEsol": -1.6, "RPBE": -1.52}, {"member": "amorphous Ta₂N", "note": "Its record lists doubts.", "r²SCAN": -1.42, "PBEsol": -1.36, "RPBE": -1.27}, {"member": "amorphous TaN", "note": "The mean activation energies are over only 2 of the 3 cells. Its record lists doubts.", "r²SCAN": -0.99, "PBEsol": -0.87, "RPBE": -0.86}, {"member": "amorphous Ta₄N₅", "note": "Its record lists doubts.", "r²SCAN": -0.68, "PBEsol": -0.48, "RPBE": -0.6}], "agreement": {"margin": 0.05, "all methods": {"on_each_member's_sign": {"agree": 4, "disagree": 0}, "on_each_pair's_order": {"agree": 6, "disagree": 0}}, "PBEsol against r²SCAN": {"on_each_member's_sign": {"agree": 4, "disagree": 0}, "on_each_pair's_order": {"agree": 6, "disagree": 0}, "mean_difference": 0.117, "mean_absolute_difference_as_percent_of_the_mean_size": 9.8, "mean_absolute_difference_in_changes_between_members_as_percent_of_their_mean_size": 13.0}, "RPBE against r²SCAN": {"on_each_member's_sign": {"agree": 4, "disagree": 0}, "on_each_pair's_order": {"agree": 6, "disagree": 0}, "mean_difference": 0.132, "mean_absolute_difference_as_percent_of_the_mean_size": 11.1, "mean_absolute_difference_in_changes_between_members_as_percent_of_their_mean_size": 8.4}}}, {"quantity": "the activation energy of permeation: the highest saddle on the lowest endless chain, from the element's gas (or diamond, or α-boron), in eV", "methods_and_checks": ["Plane-wave PAW DFT in VASP 6.6.1, as means over periodic cells of 100 to 120 atoms that learned potentials quenched. The learned potential PET-MAD-S 1.6 mapped the guest's sites and hops. r²SCAN chose among them, and relaxed the lowest site and the highest saddle. PBEsol and RPBE are single points on those structures, scaled to their own volumes of the host, and may themselves prefer others. No value includes vibrations, and the search can miss a lower site or chain. Between the cells of one glass, the activation energy of diffusion has a standard deviation of about 15%. The solution energy's is 0.06 eV for H in alloys and 0.2 eV in nitrides and carbides (of a typical 0.4 eV), 0.2 to 0.3 eV for N, O and F (about 10%), 0.3 to 0.4 eV for B, C and Cl (35 to 50%), and 0.2, 0.45 and 0.7 eV for He, S and Ar (about 20%). Br's is 0.7 eV, as large as its typical value. A smaller difference between two hosts may be chance. This sort of case hasn't been checked against measurements. For H in metallic glasses, the same calculation mostly gave barriers that were too high, by 30 to 80%, and too low a D."], "members": [{"member": "amorphous Ta₄N", "note": "Its record lists doubts.", "r²SCAN": 0.81, "PBEsol": 0.9, "RPBE": 0.79}, {"member": "amorphous Ta₂N", "note": "Its record lists doubts.", "r²SCAN": 1.32, "PBEsol": 1.29, "RPBE": 1.24}, {"member": "amorphous TaN", "note": "The mean activation energies are over only 2 of the 3 cells. Its record lists doubts.", "r²SCAN": 3.42, "PBEsol": 3.32, "RPBE": 3.23}, {"member": "amorphous Ta₄N₅", "note": "Its record lists doubts.", "r²SCAN": 3.51, "PBEsol": 3.32, "RPBE": 3.29}], "agreement": {"margin": 0.05, "all methods": {"on_each_member's_sign": {"agree": 4, "disagree": 0}, "on_each_pair's_order": {"agree": 5, "disagree": 0, "too_close_to_tell": 1}}, "PBEsol against r²SCAN": {"on_each_member's_sign": {"agree": 4, "disagree": 0}, "on_each_pair's_order": {"agree": 5, "disagree": 0, "too_close_to_tell": 1}, "mean_difference": -0.0575, "mean_absolute_difference_as_percent_of_the_mean_size": 4.5, "mean_absolute_difference_in_changes_between_members_as_percent_of_their_mean_size": 8.9}, "RPBE against r²SCAN": {"on_each_member's_sign": {"agree": 4, "disagree": 0}, "on_each_pair's_order": {"agree": 6, "disagree": 0}, "mean_difference": -0.127, "mean_absolute_difference_as_percent_of_the_mean_size": 5.6, "mean_absolute_difference_in_changes_between_members_as_percent_of_their_mean_size": 7.0}}}, {"quantity": "the activation energy of diffusion: the highest saddle on the lowest endless chain, over the lowest site, in eV", "methods_and_checks": ["Plane-wave PAW DFT in VASP 6.6.1, as means over periodic cells of 100 to 120 atoms that learned potentials quenched. The learned potential PET-MAD-S 1.6 mapped the guest's sites and hops. r²SCAN chose among them, and relaxed the lowest site and the highest saddle. PBEsol and RPBE are single points on those structures, scaled to their own volumes of the host, and may themselves prefer others. No value includes vibrations, and the search can miss a lower site or chain. Between the cells of one glass, the activation energy of diffusion has a standard deviation of about 15%. The solution energy's is 0.06 eV for H in alloys and 0.2 eV in nitrides and carbides (of a typical 0.4 eV), 0.2 to 0.3 eV for N, O and F (about 10%), 0.3 to 0.4 eV for B, C and Cl (35 to 50%), and 0.2, 0.45 and 0.7 eV for He, S and Ar (about 20%). Br's is 0.7 eV, as large as its typical value. A smaller difference between two hosts may be chance. This sort of case hasn't been checked against measurements. For H in metallic glasses, the same calculation mostly gave barriers that were too high, by 30 to 80%, and too low a D."], "members": [{"member": "amorphous Ta₄N", "note": "Its record lists doubts.", "r²SCAN": 2.51, "PBEsol": 2.51, "RPBE": 2.31}, {"member": "amorphous Ta₂N", "note": "Its record lists doubts.", "r²SCAN": 2.74, "PBEsol": 2.66, "RPBE": 2.51}, {"member": "amorphous TaN", "note": "The mean activation energies are over only 2 of the 3 cells. Its record lists doubts.", "r²SCAN": 4.28, "PBEsol": 4.06, "RPBE": 3.98}, {"member": "amorphous Ta₄N₅", "note": "Its record lists doubts.", "r²SCAN": 4.18, "PBEsol": 3.8, "RPBE": 3.9}], "agreement": {"margin": 0.05, "all methods": {"on_each_member's_sign": {"agree": 4, "disagree": 0}, "on_each_pair's_order": {"agree": 6, "disagree": 0}}, "PBEsol against r²SCAN": {"on_each_member's_sign": {"agree": 4, "disagree": 0}, "on_each_pair's_order": {"agree": 6, "disagree": 0}, "mean_difference": -0.17, "mean_absolute_difference_as_percent_of_the_mean_size": 5.0, "mean_absolute_difference_in_changes_between_members_as_percent_of_their_mean_size": 19.0}, "RPBE against r²SCAN": {"on_each_member's_sign": {"agree": 4, "disagree": 0}, "on_each_pair's_order": {"agree": 6, "disagree": 0}, "mean_difference": -0.253, "mean_absolute_difference_as_percent_of_the_mean_size": 7.4, "mean_absolute_difference_in_changes_between_members_as_percent_of_their_mean_size": 5.2}}}]}